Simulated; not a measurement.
{"formula": "C9H13N3OSSn", "space_group": "P2_1", "property": "spin–orbit splittings at the band edges", "method": {"name": "r²SCAN with spin–orbit coupling", "program": "dft", "known_error": "In our tests on 11 semiconductors with no atom heavier than tellurium, r²SCAN's split-off energies were typically 5% under the measured ones (in Carrier and Wei, arXiv:cond-mat/0403409), while its gaps are usually too narrow, and its spin splittings have had only one test against measurement (Sakano et al., arXiv:1205.3005)."}, "notes": ["The bands, and so the gap, were made self-consistent with spin–orbit coupling, with no atom moved.", "Coordinates of k are in the reciprocal axes of the conventional cell.", "The remaining notes are on the crystal's structure and ground state.", "The gap in r²SCAN+rVV10 is typically 20 to 30% too narrow, by our tests."], "caution": "The crystal's structure or ground state is in some doubt; see the notes after the results.", "values": {"r²SCAN_gap_without_the_coupling_eV": 2.26, "r²SCAN_gap_with_the_coupling_eV": 2.26, "valence_top_at": "near k = (0.46, 0, 0.08)", "conduction_bottom_at": "Γ", "valence_spin_splitting_meV": 0, "valence_spin_splitting_coefficient_α_eV_Å": "under 0.05", "conduction_spin_splitting_meV": 0, "conduction_spin_splitting_coefficient_α_eV_Å": "under 0.05"}, "structure": {"cell": {"a": 8.119, "b": 7.127, "c": 10.765, "beta": 98.58}, "sites": [["N", "2a", 0.0177, 0.0359, 0.4395], ["N", "2a", 0.0622, 0.5, 0.8846], ["N", "2a", 0.3567, 0.0307, 0.2787], ["H", "2a", 0.0178, 0.4601, 0.1869], ["H", "2a", 0.161, 0.6284, 0.3547], ["H", "2a", 0.1795, 0.2548, 0.7089], ["H", "2a", 0.1839, 0.8704, 0.6525], ["H", "2a", 0.3128, 0.1631, 0.6059], ["H", "2a", 0.381, 0.6274, 0.3576], ["H", "2a", 0.3377, 0.4145, 0.1432], ["H", "2a", 0.4015, 0.863, 0.7078], ["H", "2a", 0.2695, 0.4118, 0.3508], ["H", "2a", 0.3647, 0.3904, -0.0165], ["H", "2a", 0.361, 0.6155, 0.051], ["H", "2a", 0.3991, 0.264, 0.7531], ["H", "2a", 0.2599, 0.7375, 0.7898], ["Sn", "2a", 0.3091, 0.5395, 0.5882], ["C", "2a", 0.0025, 0.4756, 0.0861], ["C", "2a", 0.1009, 0.0065, 0.1343], ["C", "2a", 0.0992, 0.0316, 0.3601], ["C", "2a", 0.1229, 0.4826, 0.0096], ["C", "2a", 0.1942, 0.0246, 0.2591], ["C", "2a", 0.2764, 0.5542, 0.3882], ["C", "2a", 0.2979, 0.2717, 0.6743], ["C", "2a", 0.3068, 0.4747, 0.0497], ["C", "2a", 0.2856, 0.7837, 0.6982], ["O", "2a", 0.4236, 1.0441, 0.3981], ["S", "2a", 0.1925, -0.0087, 0.9997]], "relaxed_in": "r²SCAN+rVV10", "starting_structure": "a measured one from the Crystallography Open Database"}, "ground_state": {"method": "r²SCAN+rVV10", "program": "dft", "energy_above_hull_meV_per_atom": 319, "magnetic_order": "none"}, "notes_on_the_results": {"notes": ["Without the coupling, neither edge is a threefold level that lies clear of the other bands, so no split-off energy is given.", "Spins at the valence edge: the band's two branches lie within 1 meV of each other. Near the zone-boundary point k = (0.5, 0, 0) they have no splitting that is linear in k, or one with a coefficient under 0.05 eV Å.", "Spins at the conduction edge: the band's two branches lie within 1 meV of each other. Near Γ they have no splitting that is linear in k, or one with a coefficient under 0.05 eV Å.", "The remaining notes are on the crystal's structure and ground state.", "The crystal's relaxation moved far from the starting structure.", "Its volume ends 7% smaller than in the measured structure from which it began. The calculation leaves out thermal and zero-point expansion."]}, "run_times": {"this_property": ["r²SCAN single point, 2 runs (56 atoms): 16 s (18 k-points) and 48 s (72 k-points) on 16 vCPUs (Intel Xeon).", "r²SCAN single point with band energies, 2 runs (56 atoms, 18 k-points): 28 s (bands at 26 k-points) and 41 s (bands at 45 k-points) on 16 vCPUs (Intel Xeon).", "r²SCAN+SOC single point with band energies (56 atoms, 18 k-points, with a search for the band edges over many further k-points): 3.6 min on 16 vCPUs (Intel Xeon).", "Together these used 93 vCPU-minutes."]}}